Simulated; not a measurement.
{"formula": "Lu2O3", "space_group": "Ia-3", "property": "relaxed structure and ground state", "method": {"name": "optB86b-vdW", "program": "VASP 6.6.1", "in_general": "The crystal is relaxed with density functional theory in VASP, a plane-wave PAW code, using optB86b-vdW, a nonlocal van der Waals functional, with spin. DFT starts from a learned potential's guess (PET-MAD or PET-OMat) where that lies near the starting structure, and from the starting structure too where the guess goes far. A few collinear magnetic orders are tried wherever a moment survives, and the relaxation keeps the starting symmetry unless such an order lowers it. All this is at 0 K, for perfectly ordered crystals, without zero-point energy, spin–orbit coupling or a Hubbard U. VASP gives the energies, forces and stresses, and our own optimiser moves the atoms and the cell, with the stress corrected for the finite cutoff."}, "structure": {"cell": {"a": 10.382}, "sites": [["Lu", "8a", 0, 0, 0], ["Lu", "24d", 0.2833, 0, 0.25], ["O", "48e", 0.0973, 0.1419, 0.6298]], "relaxed_in": "optB86b-vdW", "starting_structure": "a published one from the Crystallography Open Database, whose coordinates are uncertain", "before_relaxation": {"space_group": "Ia-3", "cell": {"a": 10.396}, "sites": [["Lu", "8a", 0, 0, 0], ["Lu", "24d", 0.28, 0, 0.25], ["O", "48e", 0.105, 0.135, 0.63]]}}, "values": {"volume_Å3_per_atom": 13.99, "density_g_per_cm3": 9.45, "formation_energy_eV_per_atom": -3.727, "band_gap_eV": 3.6, "least_direct_gap_eV": 3.6, "magnetic_order": "none"}, "measured": ["Measured at an unlisted temperature: a = 10.396 Å (Bommer, Zeitschrift für anorganische und allgemeine Chemie 241, 273, 1939; COD 1537844). Cells that old were often given in kX units, and so may be 0.2% too short. The relaxed volume is 0.4% smaller. Only the cell is compared, since that entry's coordinates are uncertain."], "notes_on_the_results": {"notes": ["Relaxed Lu₂O₃: space group Ia-3, 40 atoms in the primitive cell, 13.99 Å³ per atom, 9.45 g/cm³", "Neighbours: Lu1 has 6 O at 2.24 Å [LuO₆ octahedron, angles 80 to 100°]. Lu2 has 6 O (2 at 2.20, 2 at 2.22 and 2 at 2.29 Å). O has 4 Lu at 2.20 to 2.29 Å. The shortest Lu–Lu distance is 3.44 Å.", "Formation energy: −3.727 eV per atom, from hcp Lu (space group P6_3/mmc) and O₂ molecules.", "Magnetism: no moments survive from a start with parallel spins.", "Band gap (optB86b-vdW): 3.60 eV, direct, at Γ."]}, "run_times": {"this_calculation": ["The learned potential PET-MAD, first guess at the structure, which DFT may not use (40 atoms): 10 s on 4 vCPUs (Intel Xeon).", "VASP, optB86b-vdW single point, 2 runs (40 atoms): 4.0 min (2×2×2 k-mesh, spin-polarised, light settings) and 27 min (32 k-points) on 32 vCPUs (AMD EPYC).", "The learned potential PET-OMat, finite-difference Hessian to precondition DFT's relaxation, 2 runs (40 atoms): 8 to 9 s each on 4 vCPUs (Intel Xeon).", "VASP, optB86b-vdW relaxation, 2 runs (40 atoms): 24 min (32 k-points, 5 steps) and 27 min (2×2×2 k-mesh, 12 steps) on 32 vCPUs (AMD EPYC).", "VASP, optB86b-vdW single point with band energies (40 atoms, 3×3×3 k-mesh, bands at 27 k-points): 11 min on 32 vCPUs (AMD EPYC).", "Together these used 50 vCPU-hours."]}}